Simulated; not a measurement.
{"formula": "La2Mg4CoCu", "space_group": "Amm2", "property": "surface energy and work function", "of": {"face": "(1 0 0)", "termination": "half a plane of LaCo, with Mg at 1.54 Å beneath it as cut"}, "method": {"name": "r²SCAN on a slab", "program": "dft", "known_error": "In our r²SCAN tests on four faces of Fe and Ni, work functions were 0.25 to 1.0 eV too low, and Fe's mean surface energy matched measurement; other magnets' are untested."}, "notes": ["The slab was started in the crystal's magnetic order, and no other was tried at the face.", "The surface stress is rough: in our test on one face of a metal, it went from 0.8 to 1.9 N/m with the mesh and the thickness.", "The moments are sizes, for each element's outermost atoms, however deep those lie. Each is within a sphere whose radius is about 0.4 of its atom's shortest bond, so a change in that bond at the face changes the value by that alone.", "The cut leaves half of one plane on each side, and a face that ends in a whole plane can have very different values.", "The cut breaks 21.9 La–Mg (3.38 to 3.52 Å), 13.1 Mg–Co (2.75 to 2.85 Å) and 4.4 Mg–Mg (3.09 Å) bonds per nm², for the two new faces together.", "The slab is bare and stoichiometric. A learned potential (PET-OMat) chose its cut and starting positions, from which r²SCAN relaxed it. A reconstruction may have been missed, and no other thickness was tried.", "The remaining notes are on the crystal's structure and ground state.", "r²SCAN puts the magnetic metals Cr, Fe and Co too low in energy beside many of their compounds, so one that has been made can seem unstable, most of all where that element is among its competing phases."], "caution": "Some of these results are doubtful; see the notes after them.", "structure": {"cell": {"a": 8.03, "b": 4.525, "c": 10.111}, "sites": [["La", "2a", 0, 0, 0], ["La", "2b", 0.5, 0, 0.0912], ["Mg", "4c", 0.1925, 0, 0.6964], ["Mg", "4c", 0.2983, 0, 0.3784], ["Co", "2a", 0, 0, 0.2247], ["Cu", "2b", 0.5, 0, 0.8067]], "relaxed_in": "r²SCAN", "starting_structure": "a calculated one from the Open Quantum Materials Database", "slab": {"atoms": 32, "thickness_A": 16.1, "surface_cell": {"a": 5.54, "b": 8.46, "gamma": 102.6}}}, "values": {"surface_energy_J_per_m2": 0.82, "work_function_eV": 2.65, "tensile_surface_stress_averaged_over_directions_N_per_m": 0.9, "outer_atoms_move_out_from_slab_middle_A": {"Co": -2.02, "La": -0.32}, "moment_within_spheres_of_topmost_atoms_μB": {"Co": 0.03}, "their_moment_within_spheres_in_the_crystal_μB": {"Co": 0.6}}, "ground_state": {"method": "r²SCAN", "program": "dft", "energy_above_hull_meV_per_atom": 53, "magnetic_order": "antiferromagnetic"}, "notes_on_the_results": {"notes": ["Relaxing forms new Co–Cu bonds of 2.49 Å.", "It moves Co atoms by up to 3.1 Å, so the values are of a face that has rearranged, and may no longer end as it was cut.", "The remaining notes are on the crystal's structure and ground state.", "Only some starts reach its moments, and DFT often gives such a metal moments that the real one lacks, so this one's may not be real."]}, "run_times": {"this_property": ["The learned potential PET-OMat, first guess at the structure, which DFT may not use (16 atoms): 7 s on 4 vCPUs (AMD EPYC).", "The learned potential PET-OMat, screening and relaxations of candidate slabs, 3 runs (at most 96 atoms): from 1.9 min (1 face) to 4.8 min (12 faces) on 16 vCPUs (AMD EPYC), summing to 8.6 min.", "r²SCAN relaxation in a fixed cell, 5 runs (spin-polarised, cell with vacuum): from 2.7 min to 23 min (both of those: 48 atoms, 16 k-points, 5 steps) on 16 vCPUs, summing to 67 min.", "r²SCAN relaxation in a fixed cell, 2 runs (96 atoms, spin-polarised, cell with vacuum): 23 min (8 k-points, 6 steps) and 32 min (12 k-points, 5 steps) on 32 vCPUs (Intel Xeon).", "r²SCAN single point, 8 runs (spin-polarised): from 79 s (16 atoms, 468 k-points) to 16 min (32 atoms, 70 k-points, cell with vacuum) on 16 vCPUs, summing to 72 min.", "r²SCAN single point, 2 runs (96 atoms, spin-polarised, cell with vacuum): 33 min (18 k-points) and 68 min (24 k-points) on 32 vCPUs (Intel Xeon).", "Together these used 122 vCPU-hours.", "These runs were for 5 cuts of its faces together."]}}